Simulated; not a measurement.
{"formula": "C3H6K2N10O4", "space_group": "P-1", "property": "orbital make-up of the electronic states", "method": {"name": "r²SCAN+rVV10, with Löwdin's projections of the states", "program": "our DFT code", "known_error": "In our tests on 61 crystals, our DFT code and VASP agreed within 0.05 eV on a centre and 1 point on a share nine times in ten, but another choice of orbitals often changes a share by 10 to 60% of itself, and typically moves a centre by 0.1 eV, or by 0.3 for an early metal's d and 0.7 for a metal's p."}, "notes": ["Our DFT code projects the states on free atoms' orbitals, made orthogonal by Löwdin's method, and our own script averages over energy, so counts and shares are approximate.", "A shell's centre is the mean energy of the middle 80% of its filled states, over all its element's atoms, and its marks are the means around their 10% and 90% points. Its count includes its share of the bonds, so a formally empty shell has one too.", "Energies are from the valence-band top, and states are counted down to −12 eV, or −17 for K 3p. A shell may have gaps between its marks, so its centre is a mean and needn't be a level. Weight in a distant band can pull a mark far out, and the centre too.", "The shares of the highest filled and the lowest empty state are means over any states that are degenerate with them. Those within 0.3 eV can differ, since a flatter band nearby can outweigh that state.", "The rest of the states lies in shells that aren't named, such as most elements' outer s, or in no orbital, as between the atoms. Most metals' empty p shells aren't projected on, so their neighbours' counts and shares take in part of that weight.", "The remaining notes are on the crystal's structure and ground state.", "The gap in r²SCAN+rVV10 is typically 20 to 30% too narrow, by our tests."], "caution": "Some of these results are doubtful; see the notes after them.", "structure": {"cell": {"a": 6.879, "b": 9.235, "c": 9.97, "alpha": 110.67, "beta": 108.36, "gamma": 97.03}, "sites": [["K", "2i", 0.0036, 0.1706, 0.1575], ["K", "2i", 0.4227, 0.6151, 0.687], ["C", "2i", 0.1673, 0.4002, 0.9138], ["C", "2i", 0.2913, 0.5634, 0.0118], ["C", "2i", 0.474, 0.7705, 0.2093], ["O", "2i", 0.1135, 0.3831, 0.6576], ["O", "2i", 0.1706, 0.8135, 0.6323], ["O", "2i", 0.2323, 0.4949, 0.3548], ["O", "2i", 0.3353, 0.0832, 0.0811], ["N", "2i", -0.0038, 0.1573, 0.8375], ["N", "2i", 0.0156, 0.8255, 0.2893], ["N", "2i", 0.0925, 0.3264, 0.7569], ["N", "2i", 0.1071, 0.2935, 0.9639], ["N", "2i", 0.3383, 0.6723, 0.96], ["N", "2i", 0.349, 0.1847, 0.4283], ["N", "2i", 0.3839, 0.1585, 0.5346], ["N", "2i", 0.3728, 0.6192, 0.1694], ["N", "2i", 0.4116, 0.1132, 0.6395], ["N", "2i", 0.4595, 0.8086, 0.0903], ["H", "2i", 0.0619, 0.7533, 0.5264], ["H", "2i", 0.1033, 0.5287, 0.3581], ["H", "2i", 0.2354, 0.9119, 0.6309], ["H", "2i", 0.2708, 0.5389, 0.2869], ["H", "2i", 0.3836, 0.1091, 0.0081], ["H", "2i", 0.4001, 0.9985, 0.097]], "relaxed_in": "r²SCAN+rVV10", "starting_structure": "a calculated one from the Materials Cloud three-dimensional crystals database, as copied in the data set Massive Atomic Diversity"}, "values": {"filled_shells": {"K 3p": {"electrons_per_atom": 6.0, "centre_eV": -11.83, "lower_mark_eV": -12.0, "upper_mark_eV": -11.6}, "C 2p": {"electrons_per_atom": 2.2, "centre_eV": -6.14, "lower_mark_eV": -11.5, "upper_mark_eV": -1.1}, "O 2p": {"electrons_per_atom": 5.0, "centre_eV": -4.0, "lower_mark_eV": -7.9, "upper_mark_eV": -1.4}, "N 2p": {"electrons_per_atom": 3.2, "centre_eV": -4.8, "lower_mark_eV": -9.6, "upper_mark_eV": -1.3}, "H 1s": {"electrons_per_atom": 0.4, "centre_eV": -7.32, "lower_mark_eV": -8.6, "upper_mark_eV": -4.5}}, "shares_within_0.3_eV_of_the_valence_band_top_percent": {"N 2p": 55, "C 2p": 22, "O 2p": 21, "the rest": 1}, "shares_within_0.3_eV_of_the_conduction_band_bottom_percent": {"N 2p": 87, "C 2p": 2, "H 1s": 2, "O 2p": 1, "the rest": 9}, "shares_of_the_highest_filled_state_percent": {"N 2p": 58, "C 2p": 26, "O 2p": 15, "the rest": 2}, "shares_of_the_lowest_empty_state_percent": {"N 2p": 87, "C 2p": 2, "H 1s": 2, "O 2p": 1, "the rest": 9}}, "ground_state": {"method": "r²SCAN+rVV10", "program": "our DFT code", "energy_above_hull_meV_per_atom": 297, "magnetic_order": "none"}, "notes_on_the_results": {"notes": ["What a shell has below the lowest energy that is counted, as in the 2s bands of N, O and F, is left out, so its count can be short. That limit may run through a band here, so the marks and centres of C 2p may depend on it.", "The highest energy at which K 3p holds most of the states is −11.62 eV, with no empty range between that and the next filled states."]}, "run_times": {"this_property": ["Our DFT code, r²SCAN+rVV10 single point with density of states (50 atoms, 36 k-points, 441-point k-mesh for the density of states): 1.9 min on 16 vCPUs (AMD EPYC)."]}}